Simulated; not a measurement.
{"formula": "Al2SiO5", "space_group": "Pnnm", "property": "Seebeck coefficient against doping and temperature", "of": {"carriers": "holes"}, "method": {"name": "Boltzmann equation at a constant relaxation time, on HSE06's bands with spin–orbit coupling, as our own script fitted them to its levels and r²SCAN's", "program": "The DFT code and BoltzTraP2 26.3.1"}, "notes": ["BoltzTraP2 interpolated the bands from 83 k-points that symmetry leaves distinct, and misses further points near the edges by about 4 meV.", "Each mass is that of one parabolic band with as many holes and the same conductivity or Seebeck coefficient.", "The values without an axis are for grains of all orientations side by side.", "While one sign of carrier conducts, the coefficient depends on how the relaxation time changes with energy, and not on its length. The second set of values has scattering in proportion to the density of states, which in doped crystals missed measurements by more, nearly always falling short, and sometimes had the wrong sign.", "Doping only moves the Fermi level in the static crystal's bands, which is crude at 10²¹ per cm³. Phonon drag and polarons are left out, and whether the crystal can be so doped or so heated isn't calculated.", "The remaining notes are on the crystal's structure and ground state.", "The gap in r²SCAN is typically 20 to 30% too narrow, by our tests."], "caution": "Some of these results are doubtful; see the notes after them.", "values": {"net_doping_per_cm3": [1e+18, 1e+19, 1e+20, 1e+21], "seebeck_coefficient_microvolt_per_K": {"300 K": [678, 480, 287, 127], "600 K": [776, 577, 380, 191], "900 K": [816, 618, 420, 224]}, "seebeck_coefficient_with_scattering_by_density_of_states_microvolt_per_K": {"300 K": [607, 409, 216, 58], "600 K": [706, 508, 311, 129], "900 K": [764, 566, 368, 177]}, "seebeck_coefficient_by_axis_microvolt_per_K": {"a": {"300 K": [661, 463, 268, 99], "600 K": [748, 550, 352, 163], "900 K": [795, 596, 398, 204]}, "b": {"300 K": [692, 494, 300, 143], "600 K": [786, 588, 390, 198], "900 K": [819, 620, 422, 224]}, "c": {"300 K": [666, 468, 275, 117], "600 K": [784, 586, 390, 208], "900 K": [847, 649, 451, 260]}}, "conductivity_over_relaxation_time_1e18_per_ohm_m_s": {"300 K": [0.0073, 0.073, 0.71, 6.1], "600 K": [0.0054, 0.054, 0.53, 4.8], "900 K": [0.004, 0.04, 0.4, 3.7]}, "conductivity_over_relaxation_time_by_axis_1e18_per_ohm_m_s": {"a": {"300 K": [0.0073, 0.073, 0.7, 5.3], "600 K": [0.0044, 0.044, 0.43, 3.6], "900 K": [0.0029, 0.029, 0.29, 2.6]}, "b": {"300 K": [0.012, 0.12, 1.2, 11], "600 K": [0.01, 0.1, 0.99, 9.3], "900 K": [0.0077, 0.077, 0.77, 7.2]}, "c": {"300 K": [0.0025, 0.025, 0.24, 1.9], "600 K": [0.0018, 0.018, 0.17, 1.6], "900 K": [0.0015, 0.015, 0.14, 1.4]}}, "fermi_level_below_the_valence_band_top_eV": {"300 K": [-0.14, -0.08, -0.02, 0.07], "600 K": [-0.35, -0.23, -0.11, 0.03], "900 K": [-0.58, -0.4, -0.22, -0.03]}, "conductivity_mass_in_electron_masses": {"300 K": [3.9, 3.9, 3.9, 4.6], "600 K": [5.2, 5.2, 5.3, 5.8], "900 K": [7.0, 7.0, 7.0, 7.6]}, "seebeck_mass_in_electron_masses": {"300 K": [4.2, 4.2, 4.2, 4.9], "600 K": [4.4, 4.4, 4.4, 4.4], "900 K": [4.1, 4.1, 4.1, 3.9]}, "highest_power_factor_over_relaxation_time_1e10_W_per_m_K2_s": {"300 K": 9.9, "600 K": 18, "900 K": 19}, "doping_at_that_power_factor_per_cm3": {"300 K": 1e+21, "600 K": 1e+21, "900 K": 1e+21}, "seebeck_coefficient_at_that_power_factor_microvolt_per_K": {"300 K": 127, "600 K": 191, "900 K": 224}, "gap_of_these_bands_eV": 6.83}, "structure": {"cell": {"a": 7.791, "b": 7.897, "c": 5.558}, "sites": [["Al", "4e", 0, 0, 0.2418], ["Al", "4g", 0.1297, 0.3612, 0], ["Si", "4g", 0.2462, 0.7484, 0], ["O", "4g", 0.0773, 0.1371, 0], ["O", "4g", 0.1029, 0.5999, 0], ["O", "4g", 0.4247, 0.6376, 0], ["O", "8h", 0.2298, 0.8666, 0.2396]], "relaxed_in": "r²SCAN", "starting_structure": "a measured one from the Crystallography Open Database"}, "ground_state": {"method": "r²SCAN", "program": "dft", "energy_above_hull_meV_per_atom": 0, "magnetic_order": "none"}, "notes_on_the_results": {"notes": ["The bands are r²SCAN's, corrected by a fit to HSE06's own levels at 38 k-points. Near the edges the fit misses a point that is left out of it by about 3 meV, on average.", "The bands have a gap of 6.83 eV, against a gap of 5.67 eV in r²SCAN with spin–orbit coupling.", "Within 0.3 eV of their top, the valence bands have maxima at Γ (one valley), at the zone-boundary point k = (0.5, 0, 0.5) (one valley, 0.12 eV lower), at Γ (one valley, 0.15 eV lower) and at a point near k = (0.5, 0.5, 0.19) (2 valleys, 0.23 eV lower). Here k is in the reciprocal axes of the conventional cell. Valleys with a barrier of under 15 meV between them count as one.", "The highest power factor is sought among the dopings of 10¹⁷ to 10²¹ per cm³ that give the coefficient the carriers' own sign, and leave the Fermi level within 0.5 eV of the gap. At 300, 600 and 900 K it is still rising at one of those limits."], "on_the_method": {"known_error": "In our only tests with gaps over 1 eV in r²SCAN, on three oxides and TiCoSb, whose gaps reach 2.2 eV, it fell short of all 14 measured coefficients, typically by a third."}}, "run_times": {"this_property": ["r²SCAN+SOC single point with band energies, 4 runs (32 atoms, 24 k-points): from 19 s (bands at 8 k-points) to 45 s (bands at 52 k-points) on 16 vCPUs (AMD EPYC), summing to 2.4 min.", "Gaussian-process model of a hybrid's correction to the bands, 3 runs: 1 to 2 s each on 4 vCPUs (AMD EPYC), summing to 4 s.", "HSE06+SOC single point with band energies, 5 runs (32 atoms, 3×3×3 k-mesh, bands at 6 k-points, light settings): 1.8 to 2.0 min each on 32 vCPUs (AMD EPYC), summing to 9.6 min.", "BoltzTraP2, band interpolation and Boltzmann transport (32 atoms, 12 bands, 83 irreducible k-points): 4 s on 4 vCPUs (AMD EPYC).", "BoltzTraP2, band interpolation and search for valleys (32 atoms, 12 bands, 83 irreducible k-points): 2 s on 4 vCPUs (AMD EPYC).", "Together these used 5.8 vCPU-hours."]}}